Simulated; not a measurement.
{"formula": "Sr2Pd6ZnAs", "space_group": "C2/m", "property": "electric field gradients and quadrupole couplings", "method": {"name": "r²SCAN", "program": "dft", "known_error": "In our tests on 74 crystals, 83 quadrupole couplings of various elements lay typically 10% from the measured ones, and within 25% four times in five, though small ones can be far off."}, "notes": ["The gradients are for atoms at rest. Vzz is the tensor's principal value of largest size. A coupling is the size of eQVzz/h, for the isotope's tabulated quadrupole moment Q (Stone, IAEA, INDC(NDS)-0833, 2021). A site's number counts its element's sites in the structure's order."], "caution": "Some of these results are doubtful; see the notes after them.", "values": {"sites": {"Sr": {"Vzz_1e21_V_per_m2": 0.64, "asymmetry": 0.91, "isotope": "87Sr", "quadrupole_coupling_size_MHz": 4.75, "highest_NQR_line_MHz": 0.737}, "Pd1": {"Vzz_1e21_V_per_m2": null}, "Pd2": {"Vzz_1e21_V_per_m2": null}, "Zn": {"Vzz_1e21_V_per_m2": -11.0, "asymmetry": 0.17, "isotope": "67Zn", "quadrupole_coupling_size_MHz": 32.5, "highest_NQR_line_MHz": 9.71}, "As": {"Vzz_1e21_V_per_m2": -8.38, "asymmetry": 0.4, "Vzz_axis": "at 40° to its shortest bond (to Pd)", "isotope": "75As", "quadrupole_coupling_size_MHz": 63.0, "highest_NQR_line_MHz": 32.3}}}, "structure": {"cell": {"a": 11.948, "b": 5.623, "c": 8.204, "beta": 131.03}, "sites": [["Sr", "4i", 0.2601, 0, 0.7969], ["Pd", "4i", 0.2474, 0, 0.38], ["Pd", "8j", 0.0144, 0.2417, 0.2767], ["Zn", "2a", 0, 0, 0], ["As", "2d", 0, 0.5, 0.5]], "relaxed_in": "r²SCAN", "starting_structure": "a calculated one from the Alexandria database"}, "ground_state": {"method": "r²SCAN", "program": "dft", "energy_above_hull_meV_per_atom": 101, "magnetic_order": "none"}, "notes_on_the_results": {"notes": ["In 10²¹ V/m², Vzz comes out as −9.06 (asymmetry 0.09) at Pd1 and −10.4 (asymmetry 0.42) at Pd2. That isn't given as a value, since it's what is left of large parts that cancel, on which our codes have disagreed.", "By Löwdin's projections, As's p orbital along the axis of Vzz holds 1.27 electrons, and the two across it 1.18 each on average. These counts move charge from anions to cations, so they compare only between sites with like neighbours, and to about 0.03 electron. In our tests an imbalance of under 0.2 electron followed the gradient poorly.", "At Sr and Zn, a coarser mesh of k-points may change the gradient by up to a quarter, or by 0.04 × 10²¹ V/m² where it is small.", "Where the asymmetry is near 1, Vzz's sign and axis say little."]}, "run_times": {"this_property": ["r²SCAN single point with electric field gradients, 2 runs (10 atoms): 30 s (1,008 k-points) and 56 s (2,025 k-points) on 16 vCPUs (Intel Xeon).", "r²SCAN single point (10 atoms, 486 k-points): 29 s on 16 vCPUs (Intel Xeon).", "Together these used 31 vCPU-minutes."]}}